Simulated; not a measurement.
{"formula": "CsGa3", "space_group": "I-4m2", "property": "relaxed structure and formation energy", "method": {"name": "r²SCAN", "program": "dft", "known_error": "On alloys and other crystals with few anions or none in our tests, it missed measured formation enthalpies by 0.05 eV per atom and volumes by 1.5% on average. Its competing phases and elements may have used one too. Put on one zero, their energies agreed within 0.13 meV per atom in nine of ten, but about one magnetic run in fifty ended in another state."}, "notes": ["A learned potential took the relaxation's first steps, and DFT finished it. No distortion of lower symmetry was looked for, except any that an order of spins or orbitals brings, so the crystal may be unstable against one.", "The hull is built from a list of measured and predicted phases of these elements, in the same method. Most of those were relaxed by a learned potential and then loosely by DFT, which in a few left the potential's cell as it was.", "A label such as Cs1 counts that element's sites, in the structure's order.", "The formation energy is relative to bcc Cs and α-Ga.", "Our list of phases has no other structure of this formula, so none was compared."], "caution": "Some of these results are doubtful; see the notes after them.", "values": {"formation_energy_eV_per_atom": -0.226, "energy_above_hull_meV_per_atom": 0, "cohesive_energy_eV_per_atom": 2.53, "band_gap_eV": 0.32, "gap_is_direct": false, "least_direct_gap_eV": 0.53, "density_g_per_cm3": 5.46, "volume_Å3_per_atom": 26.02, "magnetic_order": "none", "dimensions_of_bonding": 3, "is_polar": false, "nearest_neighbours_Å": {"Ga–Ga": 2.46, "Cs–Ga": 3.69, "Cs–Cs": 3.74}, "neighbours": {"Cs1": "12 Ga (4 at 3.69 and 8 at 3.82 Å) and 4 Cs at 3.74 Å", "Cs2": "3 Cs at 3.74 Å and 16 Ga at 3.74 to 4.13 Å", "Ga1": "4 Ga at 2.60 Å and 4 Cs at 3.74 Å", "Ga2": "6 Ga at 2.58 to 2.83 Å and 5 Cs (1 at 3.69, 2 at 3.77 and 2 at 4.13 Å) [2 more Ga at 3.72 to 3.97 Å]", "Ga3": "5 Ga at 2.46 to 2.83 Å and 5 Cs (2 at 3.76, 2 at 3.82 and 1 at 3.84 Å)"}, "lowest_mixture_of_other_formulas": [{"formula": "CsGa7", "space_group": "R-3m", "share_of_atoms": 0.545, "formation_energy_eV_per_atom": -0.158, "structure_is_from": "the Materials Project"}, {"formula": "Cs2Ga3", "space_group": "I4/mmm", "share_of_atoms": 0.455, "formation_energy_eV_per_atom": -0.223, "structure_is_by_analogy": true}], "energy_above_that_mixture_meV_per_atom": -39}, "measured": ["Measured: volume 26.96 Å³/atom (diffraction)."], "structure": {"cell": {"a": 6.396, "c": 15.265}, "sites": [["Cs", "2a", 0, 0, 0], ["Cs", "4f", 0, 0.5, 0.1274], ["Ga", "2b", 0, 0, 0.5], ["Ga", "8i", 0.2091, 0, 0.2253], ["Ga", "8i", 0.3077, 0, 0.389]], "relaxed_in": "r²SCAN", "before_relaxation": {"source": "a calculated one from the Materials Project", "space_group": "I-4m2", "cell": {"a": 6.404, "c": 15.256}, "sites": [["Cs", "2a", 0, 0, 0], ["Cs", "4f", 0, 0.5, 0.1278], ["Ga", "2b", 0, 0, 0.5], ["Ga", "8i", 0.2095, 0, 0.2252], ["Ga", "8i", 0.3077, 0, 0.3891]]}}, "notes_on_the_results": {"notes": ["With a gap as narrow as this crystal's, r²SCAN can put the wrong valley lowest, as it does in Ge.", "The relaxed crystal is itself among the listed phases, one from the Materials Project, and the Materials Project or the COD lists a sample in its space group.", "No moments survive from a start with parallel spins.", "The band gap is indirect, from a point near k = (0.38, 0, 1) to a point near k = (0.39, 0.39, 1). The least direct gap lies at a point near k = (0.38, 0.38, 1). Here k is in the reciprocal axes of the conventional cell.", "In r²SCAN, a gap as narrow as this crystal's is often half the real one, or less."]}, "run_times": {"relaxation_and_ground_state": ["The learned potential PET-MAD, first guess at the structure, which DFT may not use (12 atoms): 9 s on 4 vCPUs (AMD EPYC).", "r²SCAN single point, 2 runs (12 atoms): 15 s (32 k-points, spin-polarised) and 17 s (147 k-points) on 4 vCPUs (AMD EPYC).", "r²SCAN relaxation (12 atoms, 75 k-points, 5 steps): 19 s on 4 vCPUs (AMD EPYC).", "r²SCAN single point with band energies, 3 runs (12 atoms, 75 k-points): from 9 s (bands at 54 k-points) to 15 s (bands at 62 k-points) on 16 vCPUs (AMD EPYC), summing to 35 s.", "r²SCAN single point with band energies (12 atoms, 75 k-points, bands at 29 k-points): 23 s on 4 vCPUs (AMD EPYC).", "Together these used 15 vCPU-minutes."]}}